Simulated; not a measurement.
{"film": "amorphous ZnSnO₃", "gas": "H₂O", "method": "Plane-wave PAW DFT in VASP 6.6.1, at Γ, in fixed periodic cells with one neutral molecule or atom of the gas. The learned potential PET-MAD-S 1.6, with D3, proposed the sites and paths, and chose the optimiser's steps. Any structure here was then relaxed on r²SCAN+rVV10's own forces, with a cutoff of 400 eV and VASP's standard PAW datasets for most non-metals. Those settings also gave the vibrations, and leave multiple bonds such as N₂'s about 1% too long. Energies are single points at those structures, with more accurate datasets and a cutoff of 600 eV, in r²SCAN+rVV10, rev-vdW-DF2, PBE0-D3(BJ) and r²SCAN. The last lacks long-range dispersion, and any of them may prefer another site or path than the first's. Spin is assumed to be absent. Energies have no zero-point or thermal term, unless they say so.", "cells": "The film is modelled by 6 periodic cells, with no surface, which were chosen from 8 for a low energy and a wide gap. First the learned potential PET-MAD-S 1.6 quenched them from the melt at a median of about 60 K/ps, with springs to keep hot anions from pairing. r²SCAN, in an earlier build of our DFT code, then aged each by keeping whichever of over 100 local disturbances lowered it, and r²SCAN+rVV10 relaxed it to zero stress. This case tried 5 of them, with their atoms relaxed again in VASP.", "check_against_measurements": "This case has no verdict of its own. r²SCAN+rVV10's medians, with zero-point energy, were compared with measurements by marks that were set beforehand. For He, Ne, H₂, O₂, Ar and N₂ in plain, melt-quenched amorphous SiO₂ they're 0.07 eV from silica glass's heats of solution on average, and five bind too strongly. That passes the mark of 0.1 eV, but is 64% of their mean size, so it shows little more than that they're small. SiO₂ of ordinary density that was built by bond switching does the same.", "known_errors": "These are in r²SCAN+rVV10, with percentages of the values' mean size. A case's cells scatter by 0.12 eV (33%) on average, as a standard deviation, so a median of five is itself rough. In cells of 22 films, nearly all of light elements, eight k-points, relaxing at the final settings, or single points in a second code (our DFT code) each moved the value by at most 0.006 eV (under 2%) on average, as did eight copies of the cell with one molecule, in the learned potential. A harder search from another seed found a site more than 0.05 eV lower in 1 of 30 cells, by 0.38 eV (57% of that one).", "film_alone": {"atoms_in_a_cell": {"O": 63, "Sn": 21, "Zn": 21}, "density_g_per_cm3": 6.34, "median_gap_at_Γ_eV": {"r²SCAN+rVV10": 1.23, "rev-vdW-DF2": 0.78, "PBE0-D3(BJ)": 3.14, "r²SCAN": 1.27}}, "definitions": "A cell's energy of solution is that of moving one molecule or atom from the vacuum to the lowest site found in that cell, and is negative where it binds. The gas has to stay whole, with no new covalent bond, though it may bind to a metal's ion, and H₂O, NH₃, HF and H₂ to any cation. The potential relaxed it from dozens of starts in each cell, and r²SCAN+rVV10 from the lowest few of those. A real film also has rare sites that cells so small lack, which could hold the first of a gas more tightly. The gas's vibrations are harmonic, with the film held. One whose force constant is negative or under 0.05 eV/Å² is listed as soft, and is raised to that wherever it's used. The film's strain energy is that of its atoms as they stand, with the gas taken away, minus the relaxed film's. Two of the film's atoms count as bonded up to 0.33 Å beyond their covalent radii's sum, but not a metal to a metal, Si or Ge, nor two cations that only share an edge. A bond is listed as broken or made only if their distance also changes by more than 0.5 Å.", "cells_with_a_value": 3, "doubts": ["Some of these results are doubtful; see the notes after them."], "free_gas_in_r²SCAN+rVV10": {"bonds_Å": [0.964, 0.965], "wavenumbers_per_cm": [1610, 3790, 3910]}, "median_energy_of_solution_eV": {"r²SCAN+rVV10": -0.59, "rev-vdW-DF2": -0.38, "PBE0-D3(BJ)": -0.44, "r²SCAN": -0.28}, "methods_with_dispersion_agree": {"on_the_sign": true, "spread_eV": 0.21, "as_a_percent_of_r²SCAN+rVV10's": 36}, "r²SCAN+rVV10's_median_with_the_gas's_zero-point_energy_eV": -0.46, "by_cell": {"cell 2": {"energy_above_the_free_gas_eV": {"r²SCAN+rVV10": -0.6, "rev-vdW-DF2": -0.43, "PBE0-D3(BJ)": -0.35, "r²SCAN": -0.28}, "r²SCAN+rVV10": {"zero-point_energy_above_the_free_gas's_eV": 0.13, "gas's_wavenumbers_per_cm": [280, 320, 330, 750, 790, 900, 1650, 3180, 3220], "gas's_bonds_Å": [0.994, 0.995], "nearest_contacts_Å": "H···O 1.71, H···O 1.72, H···O 2.37, O···Zn 2.39, H···Zn 2.46, O···Sn 2.51", "gas's_Bader_charge": -0.02, "from_its_centre_to_the_untouched_film's_nearest_atom_Å": 2.42, "film's_largest_move_Å": "O 0.49", "film's_strain_energy_eV": 0.5, "film's_bonds_changed": "none", "gas's_atoms_from_its_centre_Å": "O 0.00 -0.03 -0.06; H -0.40 0.86 0.14; H 0.39 -0.36 0.79", "film's_atoms_within_4_Å_of_that_centre": "Zn -0.20 -2.17 -1.11; Sn 1.83 0.02 -1.78; O -0.29 2.56 0.34; O 2.43 1.01 -0.09; O 0.90 -1.33 2.10; O 1.82 -1.89 -0.83; O -2.51 0.75 -0.91; Zn -1.26 0.62 -2.43; O -1.50 -2.34 0.34; O 0.58 1.50 -2.31; O 0.05 -0.93 -2.67; O -2.18 -0.21 1.89; Zn -0.99 -1.76 2.26; Sn -2.99 -0.93 0.17; O 0.76 1.41 2.74; Sn 1.59 2.49 1.28; Sn 2.38 -2.40 1.21; Sn 0.20 3.26 -1.49"}}, "cell 3": {"energy_above_the_free_gas_eV": {"r²SCAN+rVV10": -0.52, "rev-vdW-DF2": -0.17, "PBE0-D3(BJ)": -0.46, "r²SCAN": -0.24}, "r²SCAN+rVV10": {"zero-point_energy_above_the_free_gas's_eV": 0.08, "gas's_wavenumbers_per_cm": [200, 430, 570, 960, 1080, 1230, 1630, 2040, 2420], "gas's_bonds_Å": [1.035, 1.053], "nearest_contacts_Å": "H···O 1.35, H···O 1.48, O···Sn 2.06, H···Zn 2.29, H···O 2.33, H···O 2.48", "gas's_Bader_charge": -0.03, "from_its_centre_to_the_untouched_film's_nearest_atom_Å": 1.4, "film's_largest_move_Å": "O 1.44", "film's_strain_energy_eV": 1.02, "film's_bonds_changed": {"broken": {"Sn–O": 2}, "made": {"Sn–O": 2}}, "gas's_atoms_from_its_centre_Å": "O -0.05 0.04 0.03; H 0.93 0.01 0.36; H -0.17 -0.62 -0.78", "film's_atoms_within_4_Å_of_that_centre": "Sn -1.09 1.81 0.07; O -0.26 -1.60 -1.71; O 2.27 -0.52 0.71; O 0.74 2.24 1.01; Zn 1.19 -2.30 -0.02; O -2.16 0.77 -1.36; O 0.09 -0.65 2.60; Zn -1.33 -1.82 1.81; O -2.46 1.00 1.32; Zn 0.44 1.33 2.79; O -0.59 -3.10 0.45; O 0.34 0.65 -3.11; O -0.08 2.87 -1.56; Sn -1.31 -0.43 -3.03; O -2.99 -1.87 0.67; Sn 2.15 -1.24 2.66; Sn -1.70 -2.98 -1.26; O 3.12 -0.55 -1.84; Sn 3.71 0.69 -0.38; Sn 1.60 3.47 -0.28; O 2.82 2.31 -1.36; Zn 2.10 -0.04 -3.32; O 1.79 -3.05 1.82"}}, "cell 4": {"energy_above_the_free_gas_eV": {"r²SCAN+rVV10": -0.59, "rev-vdW-DF2": -0.38, "PBE0-D3(BJ)": -0.44, "r²SCAN": -0.3}, "r²SCAN+rVV10": {"zero-point_energy_above_the_free_gas's_eV": 0.1, "gas's_wavenumbers_per_cm": [260, 300, 530, 930, 1010, 1090, 1570, 2080, 3170], "gas's_bonds_Å": [0.995, 1.055], "nearest_contacts_Å": "H···O 1.39, H···O 1.70, O···Zn 1.91, H···O 2.30, H···Zn 2.32, H···O 2.62", "gas's_Bader_charge": 0.01, "from_its_centre_to_the_untouched_film's_nearest_atom_Å": 1.18, "film's_largest_move_Å": "O 1.50", "film's_strain_energy_eV": 1.34, "film's_bonds_changed": {"broken": {"Zn–O": 3}, "made": {"Zn–O": 2, "Sn–O": 2}}, "gas's_atoms_from_its_centre_Å": "O -0.04 0.04 -0.03; H 0.88 0.24 0.46; H -0.29 -0.92 0.03", "film's_atoms_within_4_Å_of_that_centre": "Zn -1.70 0.80 0.52; O 1.98 0.35 1.29; O 1.82 1.15 -1.43; O -1.05 -2.38 -0.39; Zn -0.09 -1.92 -2.06; O 1.73 -1.75 -1.41; O -2.74 -0.05 -0.91; O -1.90 -0.33 2.19; Sn 0.20 1.42 -2.62; O -0.61 -0.30 -2.96; O -1.16 2.53 -1.72; O -1.78 2.72 1.04; Zn -0.40 0.09 3.41; Sn 2.40 -1.42 2.17; O 0.70 -2.82 2.23; Sn 3.04 -0.36 -2.08; Zn -2.53 -0.30 -2.86; O 1.29 3.05 2.07; Zn -2.99 -2.57 -0.14; Zn -0.81 3.89 -0.41"}}}, "notes_on_the_results": {"doubts": ["The gas broke up or bonded to the film in 302 of the learned potential's 582 relaxations to a site, and in r²SCAN+rVV10's runs at 1 of 6 sites. Those runs are left out. Many starts force it into tight places, so that share isn't a likelihood. Such a reaction could hold it more tightly, or carry it through in another form.", "There is no value in cells 1 and 5. The film's own relaxation didn't converge.", "At cell 2's lowest site, the film's relaxation with the gas taken out failed, so that energy may include a settling of the film's own.", "In cell 2, 1 of r²SCAN+rVV10's relaxations to a site didn't converge, so a lower site may have been missed.", "At cell 3's lowest site, the film's relaxation with the gas taken out failed, so that energy may include a settling of the film's own.", "At cell 4's lowest site, the film's relaxation with the gas taken out failed, so that energy may include a settling of the film's own."]}, "run_times": ["r²SCAN+rVV10 relaxation and vibrations of the free gas, in VASP (3 atoms): 507 s on 16 vCPUs (Intel Xeon).", "single points in r²SCAN+rVV10, then rev-vdW-DF2, then r²SCAN, then PBE0-D3(BJ), in VASP, 8 runs (3 to 108 atoms): 158 to 10,863 s each on 16 vCPUs (AMD EPYC, Intel Xeon).", "a relaxation of the film alone, in VASP, with no result, 5 runs: 3,365 to 5,629 s each on 16 vCPUs (AMD EPYC, Intel Xeon).", "r²SCAN+rVV10 relaxation of the film alone, in VASP, 4 runs (105 atoms): 911 to 4,676 s each on 16 vCPUs (AMD EPYC, Intel Xeon).", "the search for sites and paths with the learned potential PET-MAD-S 1.6, 3 runs (108 atoms): 2,893 to 4,902 s each on 16 vCPUs (AMD EPYC, Intel Xeon).", "r²SCAN+rVV10 relaxation of the gas at a site, in VASP, 6 runs (108 atoms): 441 to 5,104 s each on 16 vCPUs (AMD EPYC, Intel Xeon).", "r²SCAN+rVV10 search for the saddle at a top, in VASP, 8 runs (108 atoms): 1,391 to 11,606 s each on 16 vCPUs (AMD EPYC, Intel Xeon).", "a search for the saddle at a top, in VASP, with no result as it passed its time limit, 2 runs: 28,804 s each on 16 vCPUs (AMD EPYC, Intel Xeon).", "r²SCAN+rVV10 search for the saddle at a top, in VASP, 2 runs (108 atoms): 4,639 to 11,278 s each on 32 vCPUs (AMD EPYC).", "r²SCAN+rVV10 relaxations from both sides of the highest top, in VASP (108 atoms): 12,993 s on 16 vCPUs (AMD EPYC).", "single points in r²SCAN+rVV10, in VASP, 4 runs (105 atoms): 914 to 1,335 s each on 16 vCPUs (AMD EPYC, Intel Xeon).", "r²SCAN+rVV10 vibrations of the gas in the held film, in VASP, 4 runs (108 atoms): 3,278 to 5,640 s each on 16 vCPUs (AMD EPYC, Intel Xeon)."]}